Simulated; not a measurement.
{"formula": "ZrPt5", "space_group": "Cmmm", "property": "plasma frequency and Fermi velocity", "method": {"name": "r²SCAN", "program": "The DFT code and BoltzTraP2 26.3.1", "known_error": "In our tests on 28 metals, its plasma frequencies missed the measured ones by 13% in the median and were mostly too high, most of all in the magnets Fe and FeSn, at 1.7 and 2.6 times the measured."}, "notes": ["BoltzTraP2 interpolated the bands from 904 irreducible k-points. The sums over the Fermi surface are at 300 K, without spin–orbit coupling. The plasma frequency is Drude's, unscreened. All electrons are taken to have one mean free path λ, which isn't calculated. Correlations that make electrons heavier are left out."], "values": {"plasma_frequency_eV": 4.56, "rms_fermi_velocity_1e5_m_per_s": 4.45, "resistivity_times_mean_free_path_1e-16_ohm_m2": 11.5, "lowest_plasma_frequency_eV": 3.89, "highest_plasma_frequency_eV": 4.93, "resistivity_times_mean_free_path_along_best_axis_1e-16_ohm_m2": 9.93, "resistivity_times_mean_free_path_along_worst_axis_1e-16_ohm_m2": 15.1}, "structure": {"cell": {"a": 3.96, "b": 12.054, "c": 4.022}, "sites": [["Zr", "2a", 0, 0, 0], ["Pt", "2c", 0.5, 0, 0.5], ["Pt", "4i", 0, 0.3382, 0], ["Pt", "4j", 0, 0.1681, 0.5]], "relaxed_in": "r²SCAN", "starting_structure": "a calculated one, made by putting other elements into a structure from the Materials Project or the Crystallography Open Database and relaxing it with the learned potential PET-OMat"}, "ground_state": {"method": "r²SCAN", "program": "dft", "energy_above_hull_meV_per_atom": 13, "magnetic_order": "none"}, "notes_on_the_results": {"notes": ["The plasma frequency is 4.93 eV along a, 4.80 along c and 3.89 along b, with a root mean square of 4.56. On their own k-mesh, these sums have 0.64 states per eV and atom at the Fermi level.", "The resistivity times λ is 9.93 × 10⁻¹⁶ Ω m² along a, 10.6 along c and 15.1 along b, with a harmonic mean of 11.5."]}, "run_times": {"this_property": ["r²SCAN single point with band energies, 3 runs (6 atoms, 480 k-points): from 17 s (bands at 136 k-points) to 31 s (bands at 320 k-points) on 4 vCPUs (AMD EPYC), summing to 78 s.", "r²SCAN single point with band energies, 2 runs (6 atoms, 480 k-points): 10 s (bands at 342 k-points) and 14 s (bands at 904 k-points) on 16 vCPUs (AMD EPYC).", "BoltzTraP2, band interpolation and Boltzmann transport, 3 runs (6 atoms, 6 bands): from 6 s (136 irreducible k-points) to 10 s (904 irreducible k-points) on 4 vCPUs (Intel Xeon), summing to 22 s.", "Together these used 13 vCPU-minutes."]}}